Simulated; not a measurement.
{"formula": "Fe2InSnO6", "space_group": "P1", "property": "a calculation that gave no result", "of": {"calculation": "piezoelectricity"}, "method": {"name": "piezoelectricity, for the crystal as relaxed in r²SCAN+U (U = 2.5 eV on Fe)", "program": "dft"}, "notes": ["Perturbation theory here doesn't take r²SCAN+U with spin. So this calculation moves atoms for the vibrations and the Born charges, and takes the electronic permittivity from HSE06, or failing that from PBEsol. It also repeats the whole in PBEsol, for comparison.", "The remaining notes are on the crystal's structure and ground state.", "In our tests on oxides, the gap in r²SCAN with a U missed measured ones by 0.5 eV on average, and was about as often too wide as too narrow.", "r²SCAN+U can choose the wrong magnetic order, or give one to a crystal that really has none.", "With a U, an order of the d orbitals can distort a crystal far more than it really does."], "caution": "The crystal's structure or ground state is in some doubt; see the notes after the results.", "structure": {"cell": {"a": 5.291, "b": 5.331, "c": 5.586, "alpha": 90.84, "beta": 117.63, "gamma": 119.67}, "sites": [["Fe", "1a", 0, 0, 0], ["Fe", "1a", 0.0014, 0.5036, 0.4954], ["In", "1a", 0.4243, 0.712, 0.1377], ["Sn", "1a", 0.4175, 0.2081, 0.626], ["O", "1a", 0.202, 0.3926, 0.3199], ["O", "1a", 0.205, 0.2849, 0.8199], ["O", "1a", 0.4964, 0.1129, 0.3108], ["O", "1a", 0.5332, 0.9223, 0.8168], ["O", "1a", 0.8987, 0.6107, 0.8103], ["O", "1a", 0.9258, 0.8167, 0.3143]], "relaxed_in": "r²SCAN+U (U = 2.5 eV on Fe)", "starting_structure": "a calculated one from the Alexandria database"}, "ground_state": {"method": "r²SCAN+U", "program": "dft", "energy_above_hull_meV_per_atom": 39, "magnetic_order": "ferrimagnetic"}, "notes_on_the_results": {"notes": ["Under a small strain the magnetic atoms' orbitals changed their filling, so the response couldn't be followed.", "The remaining notes are on the crystal's structure and ground state.", "The crystal's relaxation began in space group R3 with 10 atoms in the primitive cell, and didn't keep that symmetry.", "The lowest calculated mixture of competing phases rests on the fitted energy of Fe, with which that metal's compounds are usually off by 0.1 eV for each of its atoms, and seldom by over 0.3. Alloys and other metal-rich compounds of Fe are left out in r²SCAN+U, and one of them might lower the mixture."]}, "run_times": {"this_calculation": ["r²SCAN+U finite-difference Γ-point phonons with their ground state (10 atoms, 6×6×6 k-mesh, spin-polarised): 15 min on 16 vCPUs (Intel Xeon).", "r²SCAN+U single point with Berry-phase polarisation, 69 runs (10 atoms, spin-polarised): from 22 s (7×7×7 k-mesh) to 2.5 min (648 k-points) on 16 vCPUs, summing to 68 min.", "HSE06 single point (10 atoms, 4×4×4 k-mesh, spin-polarised): 6.0 min on 16 vCPUs (Intel Xeon).", "HSE06 DFPT permittivity and Born charges with their ground state (10 atoms, 4×4×4 k-mesh, spin-polarised): 3.1 h on 16 vCPUs (Intel Xeon).", "Together these used 74 vCPU-hours."]}}